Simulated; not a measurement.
{"formula": "Ba3InGa", "space_group": "C2/m", "property": "relaxed structure and formation energy", "method": {"name": "r²SCAN", "program": "dft", "known_error": "On alloys and other crystals with few anions or none in our tests, it missed measured formation enthalpies by 0.05 eV per atom and volumes by 1.5% on average. Its competing phases and elements may have used any of our builds. Put on one zero, their energies agreed within 0.13 meV per atom in nine of ten, but about one magnetic run in fifty ended in another state."}, "notes": ["The hull is built from a list of measured and predicted phases of these elements, in the same method. Most of those were relaxed by a learned potential and then loosely by DFT, which in a few left the potential's cell as it was.", "The states at the Fermi level are averaged over about 0.1 eV.", "A label such as Ba1 counts that element's sites, in the structure's order.", "The formation energy is relative to bcc Ba, tetragonal In and α-Ga.", "Our list of phases has no other structure of this formula, so none was compared."], "caution": "Some of these results are doubtful; see the notes after them.", "values": {"formation_energy_eV_per_atom": -0.387, "energy_above_hull_meV_per_atom": 72, "cohesive_energy_eV_per_atom": 2.66, "band_gap_eV": 0.0, "states_at_fermi_level_per_eV_per_atom": 0.55, "unenhanced_sommerfeld_coefficient_mJ_per_K2_per_mol_of_atoms": 1.29, "density_g_per_cm3": 4.6, "volume_Å3_per_atom": 43.11, "magnetic_order": "ferromagnetic", "kind_of_order_is_decided_in_this_method": false, "net_moment_μB_per_formula_unit": 0.16, "dimensions_of_bonding": 3, "is_polar": false, "nearest_neighbours_Å": {"Ga–Ga": 2.79, "Ba–Ga": 3.26, "Ba–In": 3.56}, "neighbours": {"Ba1": "4 In (2 at 3.56 and 2 at 3.70 Å), 1 Ga at 4.02 Å and 9 Ba at 4.27 to 4.60 Å", "Ba2": "3 Ga (2 at 3.50 and 1 at 3.67 Å), 3 In (2 at 3.73 and 1 at 4.32 Å) and 9 Ba at 4.20 to 4.71 Å", "Ba3": "3 Ga (1 at 3.26 and 2 at 3.36 Å), 1 In at 3.69 Å and 10 Ba at 4.03 to 4.71 Å", "In": "8 Ba (7 at 3.56 to 3.73 and 1 at 4.32 Å) and 1 In at 3.66 Å", "Ga": "2 Ga at 2.79 Å (111° apart) and 7 Ba at 3.26 to 4.02 Å"}, "lowest_mixture_of_other_formulas": [{"formula": "Ba8Ga7", "space_group": "P2_13", "share_of_atoms": 0.429, "formation_energy_eV_per_atom": -0.468, "structure_is_from": "the Materials Project"}, {"formula": "Ba28In11", "space_group": "Imm2", "share_of_atoms": 0.393, "formation_energy_eV_per_atom": -0.395, "structure_is_by_analogy": true}, {"formula": "BaIn", "space_group": "Cmcm", "share_of_atoms": 0.178, "formation_energy_eV_per_atom": -0.579, "structure_is_from": "the Materials Project"}], "energy_above_that_mixture_meV_per_atom": 72}, "structure": {"cell": {"a": 18.644, "b": 4.601, "c": 10.051, "beta": 90.17}, "sites": [["Ba", "4i", 0.0564, 0, 0.3155], ["Ba", "4i", 0.2337, 0, 0.6936], ["Ba", "4i", 0.3959, 0, 0.0534], ["In", "4i", 0.4118, 0, 0.4199], ["Ga", "4i", 0.221, 0, 0.0574]], "relaxed_in": "r²SCAN", "before_relaxation": {"source": "a calculated one from the Alexandria database", "space_group": "C2/m", "cell": {"a": 19.032, "b": 4.548, "c": 10.083, "beta": 90.76}, "sites": [["Ba", "4i", 0.053, 0, 0.3172], ["Ba", "4i", 0.2401, 0, 0.6921], ["Ba", "4i", 0.3958, 0, 0.0529], ["In", "4i", 0.4061, 0, 0.4186], ["Ga", "4i", 0.2218, 0, 0.0557]]}}, "notes_on_the_results": {"notes": ["DFT reaches this structure both by itself and after a learned potential has taken the relaxation's first steps. No distortion of lower symmetry was looked for, except any that an order of spins or orbitals brings, so the crystal may be unstable against one.", "The magnetic order is undecided, since no order with opposed spins was tried. DFT often gives a metal weak moments that the real one lacks, so this one's may not be real."]}, "run_times": {"relaxation_and_ground_state": ["The learned potential PET-MAD, first guess at the structure, which DFT may not use (10 atoms): 13 s on 4 vCPUs (Intel Xeon).", "r²SCAN single point, 3 runs (10 atoms): from 32 s (80 k-points, light settings) to 47 s (24 k-points, spin-polarised) on 4 vCPUs (Intel Xeon), summing to 2.0 min.", "r²SCAN single point, 2 runs (10 atoms, 80 k-points, spin-polarised, light settings): 13 to 23 s each on 16 vCPUs.", "r²SCAN relaxation, 5 runs (10 atoms): from 8 s (40 k-points, 3 steps) to 1.7 min (240 k-points, spin-polarised, 4 steps) on 16 vCPUs, summing to 4.3 min.", "r²SCAN single point with band energies (10 atoms, 240 k-points, bands at 168 k-points, spin-polarised): 52 s on 16 vCPUs (AMD EPYC).", "Together these used 1.7 vCPU-hours."]}}